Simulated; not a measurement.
{"formula": "Mg2NiPdAs2", "space_group": "Ibam", "property": "orbital make-up of the electronic states", "method": {"name": "r²SCAN, with Löwdin's projections of the states", "program": "our DFT code", "known_error": "In our tests on 61 crystals, our DFT code and VASP agreed within 0.05 eV on a centre and 1 point on a share nine times in ten, but another choice of orbitals often changes a share by 10 to 60% of itself, and typically moves a centre by 0.1 eV, or by 0.3 for an early metal's d and 0.7 for a metal's p."}, "notes": ["Our DFT code projects the states on free atoms' orbitals, made orthogonal by Löwdin's method, and our own script averages over energy, so counts and shares are approximate.", "A shell's centre is the mean energy of the middle 80% of its filled states, over all its element's atoms, and its marks are the means around their 10% and 90% points. Its count includes its share of the bonds, so a formally empty shell has one too.", "Energies are from the Fermi level, and states are counted down to −12 eV, or −17 for As 4s and As 4p. A shell may have gaps between its marks, so its centre is a mean and needn't be a level. Weight in a distant band can pull a mark far out, and the centre too.", "Densities of states are of both spins, and are converged to about 5%, except beside narrow peaks and in dips. Those at the Fermi level are averaged over about 0.1 eV, so beside a steep edge they take in its tail.", "The rest of the states lies in shells that aren't named, such as most elements' outer s, or in no orbital, as between the atoms. Most metals' empty p shells aren't projected on, so their neighbours' counts and shares take in part of that weight."], "values": {"filled_shells": {"Ni 3d": {"electrons_per_atom": 9.0, "centre_eV": -1.88, "lower_mark_eV": -3.7, "upper_mark_eV": -0.5}, "Pd 4d": {"electrons_per_atom": 9.4, "centre_eV": -3.46, "lower_mark_eV": -5.3, "upper_mark_eV": -1.5}, "As 4s": {"electrons_per_atom": 1.7, "centre_eV": -11.7, "lower_mark_eV": -12.6, "upper_mark_eV": -7.1}, "As 4p": {"electrons_per_atom": 4.3, "centre_eV": -3.84, "lower_mark_eV": -6.1, "upper_mark_eV": -0.7}}, "states_at_the_fermi_level_per_eV_per_atom": 0.38, "mean_states_per_eV_per_atom_in_ranges_from_the_fermi_level": {"−1.5 to 0 eV": 0.66, "−0.3 to 0 eV": 0.54, "0 to 0.3 eV": 0.42, "0 to 1.5 eV": 0.22}, "shares_at_the_fermi_level_percent": {"As 4p": 41, "Ni 3d": 34, "Pd 4d": 13, "As 4s": 2, "the rest": 10}, "states_at_the_fermi_level_per_eV_per_atom_of_its_element": {"Ni 3d": 0.78, "Pd 4d": 0.3, "As 4s": 0.019, "As 4p": 0.47}}, "structure": {"cell": {"a": 5.756, "b": 12.09, "c": 5.729}, "sites": [["Mg", "8j", 0.2378, 0.3444, 0], ["Ni", "4a", 0, 0, 0.25], ["Pd", "4b", 0.5, 0, 0.25], ["As", "8j", 0.2176, 0.1239, 0]], "relaxed_in": "r²SCAN", "starting_structure": "a calculated one from the Alexandria database"}, "ground_state": {"method": "r²SCAN", "program": "our DFT code", "energy_above_hull_meV_per_atom": 58, "magnetic_order": "none"}, "notes_on_the_results": {"notes": ["Within 1.5 eV of the Fermi level the density of states, per eV and atom and averaged over about 0.1 eV, is highest (1.03) at −0.70 eV. It stays above half of that from −1.28 to −0.12 eV. Within 1.5 eV of the Fermi level it is lowest (0.013) at +1.45 eV."]}, "run_times": {"this_property": ["Our DFT code, r²SCAN single point with density of states (12 atoms, 7×7×7 k-mesh, 13×13×13 k-mesh for the density of states): 32 s on 16 vCPUs (AMD EPYC)."]}}